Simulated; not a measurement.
{"formula": "AgZnAl2", "space_group": "R-3m", "property": "phonon-limited electrical resistivity", "method": {"name": "Harmonic phonons and their coupling to the electrons by linear response in r²SCAN, without spin–orbit coupling, and then the Boltzmann equation, whose result our own script scales to the converged plasma energy", "program": "dft", "known_error": "In our tests it gave 0.35 to 1.6 times the measured resistivities of 37 compounds, and typically 0.85 times."}, "notes": ["The mesh of phonons stands for a supercell 12 Å wide. The electrons' smearing of 0.4 eV, with which the phonons were calculated, can hide a weak charge-density wave. For the sums over the Fermi surface, the phonons and their coupling were interpolated onto a much denser mesh.", "The resistivity that is given without an axis is the inverse of the conductivity's mean over directions, the mean free path is a mean too, and the plasma energy a root mean square.", "The wire is a square one along the best of three directions at right angles, whose walls scatter every electron diffusely. Wires in other directions may differ: in our two tests on cubic metals, they gave up to 7% more in NiAl, and about twice as much in ReO₃.", "In our tests on 20 superconductors, λ in r²SCAN was typically 1.5 times the value inferred from experiment."], "structure": {"cell": {"a": 2.933, "c": 25.709}, "sites": [["Ag", "3a", 0, 0, 0], ["Zn", "3b", 0, 0, 0.5], ["Al", "6c", 0, 0, 0.2482]], "relaxed_in": "r²SCAN", "starting_structure": "a calculated one from the Alexandria database"}, "values": {"resistivity_300K_microohm_cm": 7.9, "resistivity_by_axis_300K_microohm_cm": {"a": 6.6, "c": 14}, "resistivity_rise_300K_percent_per_K": 0.37, "resistivity_77K_microohm_cm": 1.2, "resistivity_of_8nm_wire_along_best_of_three_axes_300K_microohm_cm": 15, "current_weighted_mean_free_path_300K_nm": 14, "drude_lifetime_300K_fs": 11, "electronic_thermal_conductivity_by_wiedemann_franz_300K_W_per_m_K": 92, "plasma_energy_eV": 7.5, "plasma_energy_by_axis_eV": {"a": 8.4, "c": 5.5}, "root_mean_square_fermi_speed_1e6_m_per_s": 1.15, "states_of_both_spins_at_fermi_level_per_eV_per_atom": 0.26, "electron_phonon_coupling_lambda": 0.4, "transport_electron_phonon_coupling": 0.4, "phonon_energy_below_which_half_of_the_transport_coupling_lies_meV": 15, "phonon_energy_below_which_half_of_the_resistivity_at_77K_lies_meV": 11}, "ground_state": {"method": "r²SCAN", "program": "dft", "energy_above_hull_meV_per_atom": 28, "magnetic_order": "none"}, "notes_on_the_results": {"notes": ["In μΩ cm, the resistivity is 1207 times the transport coupling, λ_tr, over the square of the plasma energy in eV, times 0.95 for how fully 300 K excites the phonons, and times 0.99 for the rest: the current favours the states that scatter least, and the bands change within kT of the Fermi level. The rise with temperature and the value at 77 K are by Ziman's formula, which at 77 K lay 10 to 80% above the full Boltzmann equation in our tests.", "The mean free path isn't scaled to the converged plasma energy, and its convergence with the mesh for the Fermi surface wasn't checked. With an eighth of the points on the mesh for the Fermi surface, the resistivity comes out 1% lower, and the wire's differs by under 1%. The full mesh's density of states is within 3% of the converged one. The phonons' own mesh wasn't refined. The phonons were calculated directly at none of the wavevectors that would double the primitive cell, so an instability there could be missed."]}, "run_times": {"this_property": ["r²SCAN single point (4 atoms, 169 k-points): 3 s on 4 vCPUs (AMD EPYC).", "r²SCAN relaxation (4 atoms, 675 k-points, 4 steps): 6 s on 4 vCPUs (AMD EPYC).", "r²SCAN relaxation (4 atoms, 3,456 k-points, 4 steps): 9 s on 16 vCPUs (Intel Xeon).", "r²SCAN DFPT electron–phonon coupling with its ground state, Boltzmann resistivity and Eliashberg equations (4 atoms, 675 k-points, 25-point q-mesh, 12,800-point fine k- and q-mesh): 13 min on 16 vCPUs (AMD EPYC).", "Together these used 3.6 vCPU-hours."]}}